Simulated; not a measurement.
{"formula": "EuNi5P3", "space_group": "Cmcm", "property": "magnetic ground state among collinear orders", "method": {"name": "r²SCAN", "program": "dft", "known_error": "On compounds whose moments are Eu's in our tests, it told rightly whether a magnet has a net moment or is an antiferromagnet in 40 of 65, gave a net moment to 25 of the 51 antiferromagnets, and gave moments to all 6 that have no magnetic order. Its competing phases and elements may have used any of our builds. Put on one zero, their energies agreed within 0.13 meV per atom in nine of ten, but about one magnetic run in fifty ended in another state."}, "notes": ["The moments are spins alone, and a site's is that within a sphere whose radius is about 0.4 of its atom's shortest bond.", "r²SCAN puts Eu's filled 4f levels too high, which narrows the gap of a compound of divalent Eu or closes it, and its volume can be 5% too small. It also binds trivalent Eu too weakly, by about 0.6 eV for each Eu atom beyond its usual error, in our test against measurement.", "r²SCAN can choose the wrong magnetic order in a metal."], "caution": "Some of these results are doubtful; see the notes after them.", "values": {"magnetic_order": "antiferromagnetic", "kind_of_order_is_decided_in_this_method": false, "net_moment_μB_per_formula_unit": 0.0, "site_moments_μB": {"Eu": [6.7, -6.7]}, "list_of_orders": [{"order": "the ground state's order (spins opposed in none of the Eu–Eu pairs at 3.57 Å, all at 6.07 Å and all at 6.33 Å)", "energy_meV_per_magnetic_atom": -2.0}, {"order": "spins opposed in none of the Eu–Eu pairs at 3.57 Å, all at 6.07 Å and half at 6.33 Å", "energy_meV_per_magnetic_atom": -0.7}, {"order": "spins opposed in none of the Eu–Eu pairs at 3.57 Å, none at 6.07 Å and half at 6.33 Å", "energy_meV_per_magnetic_atom": -0.2}, {"order": "parallel spins", "energy_meV_per_magnetic_atom": 0}, {"order": "spins opposed in all of the Eu–Eu pairs at 3.57 Å, half at 6.07 Å and half at 6.33 Å", "energy_meV_per_magnetic_atom": 2.1}]}, "structure": {"cell": {"a": 3.573, "b": 11.609, "c": 11.422}, "sites": [["Eu", "4c", 0, 0.1614, 0.25], ["Ni", "4a", 0, 0, 0], ["Ni", "8f", 0, 0.1981, 0.5684], ["Ni", "8f", 0, 0.4493, 0.1448], ["P", "4c", 0, 0.8833, 0.25], ["P", "8f", 0, 0.3815, 0.5398]], "relaxed_in": "r²SCAN", "starting_structure": "a calculated one from the Materials Project"}, "measured": ["The measured magnetic order of its Eu atoms is antiferromagnetic, at low temperature (quoted by Jiang et al., arXiv:1701.05326, 2017).", "A real order can be non-collinear, or repeat over a longer distance than any of the few arrangements that are calculated."], "ground_state": {"method": "r²SCAN", "program": "dft", "energy_above_hull_meV_per_atom": 0}, "notes_on_the_results": {"notes": ["By their coarse meshes of k-points, the list's energies can be several meV off.", "The magnetic order is undecided, since the lowest states are too close to rank with confidence. One of them has a net moment of 7.0 μB per formula unit, and the values are for another. Spins are parallel out to 3.57 Å, and opposed in all of the Eu–Eu pairs at 6.07 Å and in all at 6.33 Å. The spins form alternating (100) layers, 1.8 Å apart.", "This is the lowest state found from ten collinear starts. The list's distances and energies, per Eu, are from rougher runs with fewer k-points, on the structure relaxed from parallel spins. With the full k-points, and relaxed only where that promised a gain, this state lies 2.4 meV per Eu below parallel spins. Relaxing this order promised next to no gain, so its structure is the one to which the parallel start relaxed. The list leaves out further states, from 0.0 up."]}}